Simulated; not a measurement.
{"formula": "Ti5RhPd4", "space_group": "P4/mmm", "property": "orbital make-up of the electronic states", "method": {"name": "r²SCAN, with Löwdin's projections of the states", "program": "our DFT code", "known_error": "In our tests on 61 crystals, our DFT code and VASP agreed within 0.05 eV on a centre and 1 point on a share nine times in ten, but another choice of orbitals often changes a share by 10 to 60% of itself, and typically moves a centre by 0.1 eV, or by 0.3 for an early metal's d and 0.7 for a metal's p."}, "notes": ["Our DFT code projects the states on free atoms' orbitals, made orthogonal by Löwdin's method, and our own script averages over energy, so counts and shares are approximate.", "A shell's centre is the mean energy of the middle 80% of its filled states, over all its element's atoms, and its marks are the means around their 10% and 90% points. Its count includes its share of the bonds, so a formally empty shell has one too.", "Energies are from the Fermi level, and states are counted down to −12 eV, or −17 for Ti 3d. A shell may have gaps between its marks, so its centre is a mean and needn't be a level. Weight in a distant band can pull a mark far out, and the centre too.", "Densities of states are of both spins, and are converged to about 5%, except beside narrow peaks and in dips. Those at the Fermi level are averaged over about 0.1 eV, so beside a steep edge they take in its tail.", "The rest of the states lies in shells that aren't named, such as most elements' outer s, or in no orbital, as between the atoms. Most metals' empty p shells aren't projected on, so their neighbours' counts and shares take in part of that weight.", "The remaining notes are on the crystal's structure and ground state.", "r²SCAN can give a metal moments that are too large, or that the real one lacks, and can choose the wrong order."], "caution": "The crystal's structure or ground state is in some doubt; see the notes after the results.", "values": {"filled_shells": {"Ti 3d": {"electrons_per_atom": 2.8, "centre_eV": -1.91, "lower_mark_eV": -4.7, "upper_mark_eV": -0.2}, "Rh 4d": {"electrons_per_atom": 8.3, "centre_eV": -3.32, "lower_mark_eV": -4.8, "upper_mark_eV": -1.7}, "Pd 4d": {"electrons_per_atom": 9.2, "centre_eV": -3.85, "lower_mark_eV": -5.0, "upper_mark_eV": -2.3}}, "states_at_the_fermi_level_per_eV_per_atom": 0.88, "mean_states_per_eV_per_atom_in_ranges_from_the_fermi_level": {"−1.5 to 0 eV": 0.78, "−0.3 to 0 eV": 0.88, "0 to 0.3 eV": 0.85, "0 to 1.5 eV": 1.11}, "shares_at_the_fermi_level_percent": {"Ti 3d": 70, "Pd 4d": 12, "Rh 4d": 4, "the rest": 14}, "states_at_the_fermi_level_per_eV_per_atom_of_its_element": {"Ti 3d": 1.24, "Rh 4d": 0.32, "Pd 4d": 0.26}}, "structure": {"cell": {"a": 2.853, "c": 18.827}, "sites": [["Ti", "1a", 0, 0, 0], ["Ti", "2g", 0, 0, 0.2026], ["Ti", "2g", 0, 0, 0.4066], ["Rh", "1d", 0.5, 0.5, 0.5], ["Pd", "2h", 0.5, 0.5, 0.1017], ["Pd", "2h", 0.5, 0.5, 0.3044]], "relaxed_in": "r²SCAN", "starting_structure": "a calculated one from the Alexandria database"}, "ground_state": {"method": "r²SCAN", "program": "our DFT code", "energy_above_hull_meV_per_atom": 28, "magnetic_order": "antiferromagnetic", "kind_of_order_is_decided_in_this_method": false}, "notes_on_the_results": {"notes": ["Within 1.5 eV of the Fermi level the density of states, per eV and atom and averaged over about 0.1 eV, is highest (1.37) at +1.05 eV. Within 1.5 eV of the Fermi level it is lowest (0.54) at the lower end of that range.", "The remaining notes are on the crystal's structure and ground state.", "The magnetic order is undecided, since the lowest states are too close to rank with confidence."]}, "run_times": {"this_property": ["Our DFT code, r²SCAN single point with density of states (20 atoms, 432 k-points, 1,587-point k-mesh for the density of states, spin-polarised): 1.8 min on 16 vCPUs (AMD EPYC)."]}}